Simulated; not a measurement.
{"series": "Ions by the loss of NH2 from Sn(NH2)X3, in the gas", "what_changes": "the ligand X", "about": "These values are gathered from the members' own records, and the series may have further members that aren't given here. A pair of members is compared in the methods that have both. The methods disagree on it if two put it in opposite orders, each by more than any stated margin, and it's otherwise too close to tell if one is within that margin. Signs are counted likewise. A percentage is null where the mean size is within the margin. Agreement between methods doesn't show that they're right.", "quantities": [{"quantity": "the threshold at 0 K of dissociative attachment, with the electron on what is lost, in eV", "methods_and_checks": ["A threshold is the least energy that an electron has to bring for the parts at rest, with no barrier or resonance calculated, and a negative one means that the step gives out energy. Single points in PySCF, in a triple-zeta basis with diffuse functions (quadruple zeta for CCSD(T)), on ωB97X-D3(BJ) structures, with a shared spin–orbit shift and, unless the value is vertical, zero-point energy. A member may never have been made. Each ion has the lowest form that any start reached. Other isomers weren't searched for, and may lie lower. Thresholds of attachment aren't checked against measurements."], "members": [{"member": "e⁻ + SnH3(NH2) → SnH3 + NH2⁻ (X = H)", "ωB97M-V": 2.45, "PBE0-D3(BJ)": 2.48, "r²SCAN-D4": 2.37, "B2GP-PLYP-D3(BJ)": 2.46, "CCSD(T)": 2.43}, {"member": "e⁻ + SnMe3(NH2) → SnMe3 + NH2⁻ (X = Me)", "ωB97M-V": 2.64, "PBE0-D3(BJ)": 2.64, "r²SCAN-D4": 2.54, "B2GP-PLYP-D3(BJ)": 2.63, "CCSD(T)": 2.63}, {"member": "e⁻ + SnF3(NH2) → SnF3 + NH2⁻ (X = F)", "ωB97M-V": 2.43, "PBE0-D3(BJ)": 2.45, "r²SCAN-D4": 2.32, "B2GP-PLYP-D3(BJ)": 2.44, "CCSD(T)": 2.5}, {"member": "e⁻ + SnCl3(NH2) → SnCl3 + NH2⁻ (X = Cl)", "ωB97M-V": 2.36, "PBE0-D3(BJ)": 2.34, "r²SCAN-D4": 2.23, "B2GP-PLYP-D3(BJ)": 2.34, "CCSD(T)": 2.38}], "agreement": {"margin": 0.05, "all methods": {"on_each_member's_sign": {"agree": 4, "disagree": 0}, "on_each_pair's_order": {"agree": 4, "disagree": 0, "too_close_to_tell": 2}}, "PBE0-D3(BJ) against ωB97M-V": {"on_each_member's_sign": {"agree": 4, "disagree": 0}, "on_each_pair's_order": {"agree": 5, "disagree": 0, "too_close_to_tell": 1}, "mean_difference": 0.0075, "mean_absolute_difference_as_percent_of_the_mean_size": 0.7, "mean_absolute_difference_in_changes_between_members_as_percent_of_their_mean_size": 19.8}, "r²SCAN-D4 against ωB97M-V": {"on_each_member's_sign": {"agree": 4, "disagree": 0}, "on_each_pair's_order": {"agree": 5, "disagree": 0, "too_close_to_tell": 1}, "mean_difference": -0.105, "mean_absolute_difference_as_percent_of_the_mean_size": 4.3, "mean_absolute_difference_in_changes_between_members_as_percent_of_their_mean_size": 18.6}, "B2GP-PLYP-D3(BJ) against ωB97M-V": {"on_each_member's_sign": {"agree": 4, "disagree": 0}, "on_each_pair's_order": {"agree": 5, "disagree": 0, "too_close_to_tell": 1}, "mean_difference": -0.0025, "mean_absolute_difference_as_percent_of_the_mean_size": 0.5, "mean_absolute_difference_in_changes_between_members_as_percent_of_their_mean_size": 12.8}, "CCSD(T) against ωB97M-V": {"on_each_member's_sign": {"agree": 4, "disagree": 0}, "on_each_pair's_order": {"agree": 4, "disagree": 0, "too_close_to_tell": 2}, "mean_difference": 0.015, "mean_absolute_difference_as_percent_of_the_mean_size": 1.2, "mean_absolute_difference_in_changes_between_members_as_percent_of_their_mean_size": 34.9}}}, {"quantity": "the threshold at 0 K of dissociative ionisation, in eV", "methods_and_checks": ["A threshold is the least energy that an electron has to bring for the parts at rest, with no barrier or resonance calculated, and a negative one means that the step gives out energy. Single points in PySCF, in a triple-zeta basis with diffuse functions (quadruple zeta for CCSD(T)), on ωB97X-D3(BJ) structures, with a shared spin–orbit shift and, unless the value is vertical, zero-point energy. A member may never have been made. Each ion has the lowest form that any start reached. Other isomers weren't searched for, and may lie lower. The check that follows covers only the members that are marked as within it. On 16 measured thresholds of dissociative ionisation (of halomethanes, three hydrides and three carbonyls), ωB97M-V is off by a mean of 0.25 eV (2.1%), which passes the limit of 3% that was set beforehand, as do its trends."], "members": [{"member": "e⁻ + SnH3(NH2) → SnH3⁺ + NH2 + 2 e⁻ (X = H)", "ωB97M-V": 10.68, "PBE0-D3(BJ)": 10.65, "r²SCAN-D4": 10.65, "B2GP-PLYP-D3(BJ)": 10.67, "CCSD(T)": 10.77}, {"member": "e⁻ + SnMe3(NH2) → SnMe3⁺ + NH2 + 2 e⁻ (X = Me)", "ωB97M-V": 9.61, "PBE0-D3(BJ)": 9.48, "r²SCAN-D4": 9.47, "B2GP-PLYP-D3(BJ)": 9.56, "CCSD(T)": 9.71}, {"member": "e⁻ + SnF3(NH2) → SnF3⁺ + NH2 + 2 e⁻ (X = F)", "ωB97M-V": 13.25, "PBE0-D3(BJ)": 13.15, "r²SCAN-D4": 13.06, "B2GP-PLYP-D3(BJ)": 13.25, "CCSD(T)": 13.31}, {"member": "e⁻ + SnCl3(NH2) → SnCl3⁺ + NH2 + 2 e⁻ (X = Cl)", "ωB97M-V": 11.7, "PBE0-D3(BJ)": 11.58, "r²SCAN-D4": 11.55, "B2GP-PLYP-D3(BJ)": 11.66, "CCSD(T)": 11.75}], "agreement": {"margin": 0.05, "all methods": {"on_each_member's_sign": {"agree": 4, "disagree": 0}, "on_each_pair's_order": {"agree": 6, "disagree": 0}}, "PBE0-D3(BJ) against ωB97M-V": {"on_each_member's_sign": {"agree": 4, "disagree": 0}, "on_each_pair's_order": {"agree": 6, "disagree": 0}, "mean_difference": -0.095, "mean_absolute_difference_as_percent_of_the_mean_size": 0.8, "mean_absolute_difference_in_changes_between_members_as_percent_of_their_mean_size": 2.7}, "r²SCAN-D4 against ωB97M-V": {"on_each_member's_sign": {"agree": 4, "disagree": 0}, "on_each_pair's_order": {"agree": 6, "disagree": 0}, "mean_difference": -0.127, "mean_absolute_difference_as_percent_of_the_mean_size": 1.1, "mean_absolute_difference_in_changes_between_members_as_percent_of_their_mean_size": 4.1}, "B2GP-PLYP-D3(BJ) against ωB97M-V": {"on_each_member's_sign": {"agree": 4, "disagree": 0}, "on_each_pair's_order": {"agree": 6, "disagree": 0}, "mean_difference": -0.025, "mean_absolute_difference_as_percent_of_the_mean_size": 0.2, "mean_absolute_difference_in_changes_between_members_as_percent_of_their_mean_size": 1.5}, "CCSD(T) against ωB97M-V": {"on_each_member's_sign": {"agree": 4, "disagree": 0}, "on_each_pair's_order": {"agree": 6, "disagree": 0}, "mean_difference": 0.075, "mean_absolute_difference_as_percent_of_the_mean_size": 0.7, "mean_absolute_difference_in_changes_between_members_as_percent_of_their_mean_size": 1.5}}}, {"quantity": "the threshold at 0 K of dissociative attachment, with the electron on what remains, in eV", "methods_and_checks": ["A threshold is the least energy that an electron has to bring for the parts at rest, with no barrier or resonance calculated, and a negative one means that the step gives out energy. Single points in PySCF, in a triple-zeta basis with diffuse functions (quadruple zeta for CCSD(T)), on ωB97X-D3(BJ) structures, with a shared spin–orbit shift and, unless the value is vertical, zero-point energy. A member may never have been made. Each ion has the lowest form that any start reached. Other isomers weren't searched for, and may lie lower. Thresholds of attachment aren't checked against measurements."], "members": [{"member": "e⁻ + SnH3(NH2) → SnH3⁻ + NH2 (X = H)", "ωB97M-V": 1.26, "PBE0-D3(BJ)": 1.19, "r²SCAN-D4": 1.06, "B2GP-PLYP-D3(BJ)": 1.29, "CCSD(T)": 1.27}, {"member": "e⁻ + SnMe3(NH2) → SnMe3⁻ + NH2 (X = Me)", "ωB97M-V": 1.75, "PBE0-D3(BJ)": 1.71, "r²SCAN-D4": 1.56, "B2GP-PLYP-D3(BJ)": 1.71, "CCSD(T)": 1.72}, {"member": "e⁻ + SnF3(NH2) → SnF3⁻ + NH2 (X = F)", "ωB97M-V": -1.04, "PBE0-D3(BJ)": -1.04, "r²SCAN-D4": -1.12, "B2GP-PLYP-D3(BJ)": -1.1, "CCSD(T)": -0.96}, {"member": "e⁻ + SnCl3(NH2) → SnCl3⁻ + NH2 (X = Cl)", "ωB97M-V": -1.06, "PBE0-D3(BJ)": -1.11, "r²SCAN-D4": -1.21, "B2GP-PLYP-D3(BJ)": -1.15, "CCSD(T)": -1.02}], "agreement": {"margin": 0.05, "all methods": {"on_each_member's_sign": {"agree": 4, "disagree": 0}, "on_each_pair's_order": {"agree": 5, "disagree": 0, "too_close_to_tell": 1}}, "PBE0-D3(BJ) against ωB97M-V": {"on_each_member's_sign": {"agree": 4, "disagree": 0}, "on_each_pair's_order": {"agree": 5, "disagree": 0, "too_close_to_tell": 1}, "mean_difference": -0.04, "mean_absolute_difference_as_percent_of_the_mean_size": 3.1, "mean_absolute_difference_in_changes_between_members_as_percent_of_their_mean_size": 2.1}, "r²SCAN-D4 against ωB97M-V": {"on_each_member's_sign": {"agree": 4, "disagree": 0}, "on_each_pair's_order": {"agree": 5, "disagree": 0, "too_close_to_tell": 1}, "mean_difference": -0.155, "mean_absolute_difference_as_percent_of_the_mean_size": 12.1, "mean_absolute_difference_in_changes_between_members_as_percent_of_their_mean_size": 3.7}, "B2GP-PLYP-D3(BJ) against ωB97M-V": {"on_each_member's_sign": {"agree": 4, "disagree": 0}, "on_each_pair's_order": {"agree": 5, "disagree": 0, "too_close_to_tell": 1}, "mean_difference": -0.04, "mean_absolute_difference_as_percent_of_the_mean_size": 4.3, "mean_absolute_difference_in_changes_between_members_as_percent_of_their_mean_size": 3.5}, "CCSD(T) against ωB97M-V": {"on_each_member's_sign": {"agree": 4, "disagree": 0}, "on_each_pair's_order": {"agree": 5, "disagree": 0, "too_close_to_tell": 1}, "mean_difference": 0.025, "mean_absolute_difference_as_percent_of_the_mean_size": 3.1, "mean_absolute_difference_in_changes_between_members_as_percent_of_their_mean_size": 3.4}}}]}